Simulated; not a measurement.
{"series": "A molecule breaks one of a surface atom's bonds (the etchant: HF; the proton's relay: H₂O; the atom's end groups: (NH₂); the atom's bonds to the solid: 3; the kind of bond: one to the solid)", "what_changes": "the surface and its site, and where an atom has unlike bonds the one that breaks", "about": "These values are gathered from the members' own records, and the series may have further members that aren't given here. A pair of members is compared in the methods that have both. The methods disagree on it if two put it in opposite orders, each by more than any stated margin, and it's otherwise too close to tell if one is within that margin. Signs are counted likewise. A percentage is null where the mean size is within the margin. Agreement between methods doesn't show that they're right.", "quantities": [{"quantity": "the barrier from the lowest earlier minimum on the surface to the saddle, in eV", "methods_and_checks": [{"for": ["Si(100)-(2×1), with one NH₂ and one H on each dimer, and every NH₂ on the same side of the row; site 1; (*Si)₂(*SiH)Si(NH₂); bond to *Si (a back bond)", "Si(100)-(2×1), with one NH₂ and one H on each dimer, and every NH₂ on the same side of the row; site 1; (*Si)₂(*SiH)Si(NH₂); bond to *SiH (a dimer bond)", "α-cristobalite SiO₂(101) with 4.9 NH₂ per nm²; site 1; (*O)₃Si(NH₂); bond to *O (a back bond)", "α-cristobalite SiO₂(101) with 4.9 single silanols per nm²; site 1; (*O)₃Si(NH₂); bond to *O (a back bond)"], "about": "Plane-wave PAW DFT on slabs in VASP 6.6.1, with no zero-point terms. A learned potential proposed the structures, r²SCAN+rVV10 converged them, and any other method is a single point on those. Where 17 saddles from the same search were set against experiments, mostly for small molecules on silicon and metals, r²SCAN+rVV10's energy from the gas was off by 0.38 eV on average (70% of their mean size), and too low in 16. Against seven measured activation energies of eliminations from silanes, halodisilanes and germanes in the gas, r²SCAN+rVV10 with zero-point terms was off by 0.18 eV on average (8%), and missed our mark on the changes between like reactions (0.28 eV off, or about 100% of their mean size). On those molecules ωB97M-V (7%) and CCSD(T) (5%) met our marks. The highest step of one atom's removal didn't predict the measured activation energies of eight whole etches of Si and SiO₂, and missed our mark. Three of those, all by halogens or their atoms, had a stage for which no path to a stable product was found, and the other five were off by 0.8 eV on average (about 80%). These checks, and any counts of repeated searches, are from calculations in our DFT code, another code. The quickest 26 of 28 steps that were searched afresh in both codes had the same sort of outcome, though in one a search found only a part of the path. Their r²SCAN+rVV10 barriers and other energies differed by a mean 0.018 eV (under 2%), and by at most 0.05 eV but for two reaction energies (0.13 and 0.28 eV), whose searches probably found different products. The other 2 weren't compared. RPBE has no dispersion term, so can put a state that dispersion binds, as it does a large adsorbed molecule, far too high. The methods' agreement is therefore also counted without it. A value “on a cluster” is a hybrid's on the slab, corrected to the named method on a cluster that is cut from it, and so isn't independent of that hybrid's."}, {"for": ["amorphous Si₂N₂O with 1.7 NH₂, 3.4 OH and 3.4 NH per nm²; site 2; (*N)(*O)₂Si(NH₂); bond to *N (a back bond)", "amorphous Si₂N₂O with 1.7 NH₂, 3.4 OH and 3.4 NH per nm²; site 2; (*N)(*O)₂Si(NH₂); bond to *O (a back bond)", "amorphous Si₃N₄ with 4.3 NH₂ and 4.3 NH per nm²; site 1; (*N)₃Si(NH₂); bond to *N (a back bond)", "amorphous Si₃N₄ with 4.3 NH₂ and 4.3 NH per nm²; site 2; (*N)₂(*NH)Si(NH₂); bond to *N (a back bond)", "amorphous Si₃N₄ with 4.3 NH₂ and 4.3 NH per nm²; site 2; (*N)₂(*NH)Si(NH₂); bond to *NH (a back bond)", "amorphous Si₃N₄ with 4.3 NH₂ and 4.3 NH per nm²; site 3; (*N)₃Si(NH₂); bond to *N (a back bond)", "β-Si₃N₄(10-10) with 4.5 NH₂ and 4.5 NH per nm²; site 1; (*N)₃Si(NH₂); bond to *N (a back bond)"], "about": "Plane-wave PAW DFT on slabs in VASP 6.6.1, with no zero-point terms. A learned potential proposed the structures, r²SCAN+rVV10 converged them, and any other method is a single point on those. Where 17 saddles from the same search were set against experiments, mostly for small molecules on silicon and metals, r²SCAN+rVV10's energy from the gas was off by 0.38 eV on average (70% of their mean size), and too low in 16. Against seven measured activation energies of eliminations from silanes, halodisilanes and germanes in the gas, r²SCAN+rVV10 with zero-point terms was off by 0.18 eV on average (8%), and missed our mark on the changes between like reactions (0.28 eV off, or about 100% of their mean size). On those molecules ωB97M-V (7%) and CCSD(T) (5%) met our marks. The highest step of one atom's removal didn't predict the measured activation energies of eight whole etches of Si and SiO₂, and missed our mark. Three of those, all by halogens or their atoms, had a stage for which no path to a stable product was found, and the other five were off by 0.8 eV on average (about 80%). These checks, and any counts of repeated searches, are from calculations in our DFT code, another code. The quickest 26 of 28 steps that were searched afresh in both codes had the same sort of outcome, though in one a search found only a part of the path. Their r²SCAN+rVV10 barriers and other energies differed by a mean 0.018 eV (under 2%), and by at most 0.05 eV but for two reaction energies (0.13 and 0.28 eV), whose searches probably found different products. The other 2 weren't compared. RPBE has no dispersion term, so can put a state that dispersion binds, as it does a large adsorbed molecule, far too high. The methods' agreement is therefore also counted without it."}], "members": [{"member": "Si(100)-(2×1), with one NH₂ and one H on each dimer, and every NH₂ on the same side of the row; site 1; (*Si)₂(*SiH)Si(NH₂); bond to *Si (a back bond)", "r²SCAN+rVV10": 2.08, "HSE06-D3(BJ)": 2.35, "rev-vdW-DF2": 1.97, "RPBE": 2.28, "ωB97M-V on a cluster": 2.37}, {"member": "Si(100)-(2×1), with one NH₂ and one H on each dimer, and every NH₂ on the same side of the row; site 1; (*Si)₂(*SiH)Si(NH₂); bond to *SiH (a dimer bond)", "note": "Only a part of the step has a saddle."}, {"member": "amorphous Si₂N₂O with 1.7 NH₂, 3.4 OH and 3.4 NH per nm²; site 2; (*N)(*O)₂Si(NH₂); bond to *N (a back bond)", "note": "Its own record lists a doubt.", "r²SCAN+rVV10": 1.32, "HSE06-D3(BJ)": 1.42, "rev-vdW-DF2": 1.34, "RPBE": 1.45}, {"member": "amorphous Si₂N₂O with 1.7 NH₂, 3.4 OH and 3.4 NH per nm²; site 2; (*N)(*O)₂Si(NH₂); bond to *O (a back bond)", "note": "Its own record lists a doubt.", "r²SCAN+rVV10": 0.87, "HSE06-D3(BJ)": 1.04, "rev-vdW-DF2": 0.91, "RPBE": 1.26}, {"member": "amorphous Si₃N₄ with 4.3 NH₂ and 4.3 NH per nm²; site 1; (*N)₃Si(NH₂); bond to *N (a back bond)", "note": "Its own record lists a doubt.", "r²SCAN+rVV10": 1.2, "HSE06-D3(BJ)": 1.34, "rev-vdW-DF2": 1.25, "RPBE": 1.38}, {"member": "amorphous Si₃N₄ with 4.3 NH₂ and 4.3 NH per nm²; site 2; (*N)₂(*NH)Si(NH₂); bond to *N (a back bond)", "note": "Its own record lists a doubt.", "r²SCAN+rVV10": 1.38, "HSE06-D3(BJ)": 1.54, "rev-vdW-DF2": 1.36, "RPBE": 1.55}, {"member": "amorphous Si₃N₄ with 4.3 NH₂ and 4.3 NH per nm²; site 2; (*N)₂(*NH)Si(NH₂); bond to *NH (a back bond)", "note": "No path was found. The bond may stay as a dative one, so this is an addition across it."}, {"member": "amorphous Si₃N₄ with 4.3 NH₂ and 4.3 NH per nm²; site 3; (*N)₃Si(NH₂); bond to *N (a back bond)", "note": "Its own record lists a doubt. In its adsorbed complex a proton is shared or has passed to a base. A proton is held on the way by the surface's own N, so the surface helps this path as a base or a relay would. The relay gives its proton to the NH₂ on the reacting atom itself, which delivers it at the highest saddle, without the relay. Between the saddles that group turns and the water moves by 4 Å, which wasn't followed. ", "r²SCAN+rVV10": 1.43, "HSE06-D3(BJ)": 1.48, "rev-vdW-DF2": 1.53, "RPBE": 1.58}, {"member": "α-cristobalite SiO₂(101) with 4.9 NH₂ per nm²; site 1; (*O)₃Si(NH₂); bond to *O (a back bond)", "note": "Its own record lists a doubt.", "r²SCAN+rVV10": 1.46, "CCSD(T) on a cluster": 1.67, "HSE06-D3(BJ)": 1.61, "rev-vdW-DF2": 1.46, "RPBE": 1.72, "ωB97M-V on a cluster": 1.58}, {"member": "α-cristobalite SiO₂(101) with 4.9 single silanols per nm²; site 1; (*O)₃Si(NH₂); bond to *O (a back bond)", "note": "Its own record lists a doubt. In its adsorbed complex a proton is shared or has passed to a base.", "r²SCAN+rVV10": 1.34, "CCSD(T) on a cluster": 1.4, "HSE06-D3(BJ)": 1.45, "rev-vdW-DF2": 1.4, "RPBE": 1.66, "ωB97M-V on a cluster": 1.34}, {"member": "β-Si₃N₄(10-10) with 4.5 NH₂ and 4.5 NH per nm²; site 1; (*N)₃Si(NH₂); bond to *N (a back bond)", "note": "No path was found."}], "agreement": {"margin": 0.03, "all methods but RPBE and ωB97M-V on a cluster and CCSD(T) on a cluster": {"on_each_member's_sign": {"agree": 8, "disagree": 0}, "on_each_pair's_order": {"agree": 22, "disagree": 3, "too_close_to_tell": 3}}, "all methods": {"on_each_member's_sign": {"agree": 8, "disagree": 0}, "on_each_pair's_order": {"agree": 22, "disagree": 4, "too_close_to_tell": 2}}, "HSE06-D3(BJ) against r²SCAN+rVV10": {"on_each_member's_sign": {"agree": 8, "disagree": 0}, "on_each_pair's_order": {"agree": 24, "disagree": 1, "too_close_to_tell": 3}, "mean_difference": 0.144, "mean_absolute_difference_as_percent_of_the_mean_size": 10.4, "mean_absolute_difference_in_changes_between_members_as_percent_of_their_mean_size": 20.2}, "rev-vdW-DF2 against r²SCAN+rVV10": {"on_each_member's_sign": {"agree": 8, "disagree": 0}, "on_each_pair's_order": {"agree": 24, "disagree": 1, "too_close_to_tell": 3}, "mean_difference": 0.0175, "mean_absolute_difference_as_percent_of_the_mean_size": 3.6, "mean_absolute_difference_in_changes_between_members_as_percent_of_their_mean_size": 20.1}, "RPBE against r²SCAN+rVV10": {"on_each_member's_sign": {"agree": 8, "disagree": 0}, "on_each_pair's_order": {"agree": 23, "disagree": 2, "too_close_to_tell": 3}, "mean_difference": 0.225, "mean_absolute_difference_as_percent_of_the_mean_size": 16.2, "mean_absolute_difference_in_changes_between_members_as_percent_of_their_mean_size": 29.2}, "ωB97M-V on a cluster against r²SCAN+rVV10": {"on_each_member's_sign": {"agree": 3, "disagree": 0}, "on_each_pair's_order": {"agree": 3, "disagree": 0}, "mean_difference": 0.137, "mean_absolute_difference_as_percent_of_the_mean_size": 8.4, "mean_absolute_difference_in_changes_between_members_as_percent_of_their_mean_size": 39.2}, "CCSD(T) on a cluster against r²SCAN+rVV10": {"on_each_member's_sign": {"agree": 2, "disagree": 0}, "on_each_pair's_order": {"agree": 1, "disagree": 0}, "mean_difference": 0.135, "mean_absolute_difference_as_percent_of_the_mean_size": 9.6, "mean_absolute_difference_in_changes_between_members_as_percent_of_their_mean_size": 125.0}}}, {"quantity": "the largest rise on the whole way from the reactants to the products, any desorption included, in eV", "methods_and_checks": [{"for": ["Si(100)-(2×1), with one NH₂ and one H on each dimer, and every NH₂ on the same side of the row; site 1; (*Si)₂(*SiH)Si(NH₂); bond to *Si (a back bond)", "Si(100)-(2×1), with one NH₂ and one H on each dimer, and every NH₂ on the same side of the row; site 1; (*Si)₂(*SiH)Si(NH₂); bond to *SiH (a dimer bond)", "α-cristobalite SiO₂(101) with 4.9 NH₂ per nm²; site 1; (*O)₃Si(NH₂); bond to *O (a back bond)", "α-cristobalite SiO₂(101) with 4.9 single silanols per nm²; site 1; (*O)₃Si(NH₂); bond to *O (a back bond)"], "about": "Plane-wave PAW DFT on slabs in VASP 6.6.1, with no zero-point terms. A learned potential proposed the structures, r²SCAN+rVV10 converged them, and any other method is a single point on those. Where 17 saddles from the same search were set against experiments, mostly for small molecules on silicon and metals, r²SCAN+rVV10's energy from the gas was off by 0.38 eV on average (70% of their mean size), and too low in 16. Against seven measured activation energies of eliminations from silanes, halodisilanes and germanes in the gas, r²SCAN+rVV10 with zero-point terms was off by 0.18 eV on average (8%), and missed our mark on the changes between like reactions (0.28 eV off, or about 100% of their mean size). On those molecules ωB97M-V (7%) and CCSD(T) (5%) met our marks. The highest step of one atom's removal didn't predict the measured activation energies of eight whole etches of Si and SiO₂, and missed our mark. Three of those, all by halogens or their atoms, had a stage for which no path to a stable product was found, and the other five were off by 0.8 eV on average (about 80%). These checks, and any counts of repeated searches, are from calculations in our DFT code, another code. The quickest 26 of 28 steps that were searched afresh in both codes had the same sort of outcome, though in one a search found only a part of the path. Their r²SCAN+rVV10 barriers and other energies differed by a mean 0.018 eV (under 2%), and by at most 0.05 eV but for two reaction energies (0.13 and 0.28 eV), whose searches probably found different products. The other 2 weren't compared. RPBE has no dispersion term, so can put a state that dispersion binds, as it does a large adsorbed molecule, far too high. The methods' agreement is therefore also counted without it. A value “on a cluster” is a hybrid's on the slab, corrected to the named method on a cluster that is cut from it, and so isn't independent of that hybrid's."}, {"for": ["amorphous Si₂N₂O with 1.7 NH₂, 3.4 OH and 3.4 NH per nm²; site 2; (*N)(*O)₂Si(NH₂); bond to *N (a back bond)", "amorphous Si₂N₂O with 1.7 NH₂, 3.4 OH and 3.4 NH per nm²; site 2; (*N)(*O)₂Si(NH₂); bond to *O (a back bond)", "amorphous Si₃N₄ with 4.3 NH₂ and 4.3 NH per nm²; site 1; (*N)₃Si(NH₂); bond to *N (a back bond)", "amorphous Si₃N₄ with 4.3 NH₂ and 4.3 NH per nm²; site 2; (*N)₂(*NH)Si(NH₂); bond to *N (a back bond)", "amorphous Si₃N₄ with 4.3 NH₂ and 4.3 NH per nm²; site 2; (*N)₂(*NH)Si(NH₂); bond to *NH (a back bond)", "amorphous Si₃N₄ with 4.3 NH₂ and 4.3 NH per nm²; site 3; (*N)₃Si(NH₂); bond to *N (a back bond)", "β-Si₃N₄(10-10) with 4.5 NH₂ and 4.5 NH per nm²; site 1; (*N)₃Si(NH₂); bond to *N (a back bond)"], "about": "Plane-wave PAW DFT on slabs in VASP 6.6.1, with no zero-point terms. A learned potential proposed the structures, r²SCAN+rVV10 converged them, and any other method is a single point on those. Where 17 saddles from the same search were set against experiments, mostly for small molecules on silicon and metals, r²SCAN+rVV10's energy from the gas was off by 0.38 eV on average (70% of their mean size), and too low in 16. Against seven measured activation energies of eliminations from silanes, halodisilanes and germanes in the gas, r²SCAN+rVV10 with zero-point terms was off by 0.18 eV on average (8%), and missed our mark on the changes between like reactions (0.28 eV off, or about 100% of their mean size). On those molecules ωB97M-V (7%) and CCSD(T) (5%) met our marks. The highest step of one atom's removal didn't predict the measured activation energies of eight whole etches of Si and SiO₂, and missed our mark. Three of those, all by halogens or their atoms, had a stage for which no path to a stable product was found, and the other five were off by 0.8 eV on average (about 80%). These checks, and any counts of repeated searches, are from calculations in our DFT code, another code. The quickest 26 of 28 steps that were searched afresh in both codes had the same sort of outcome, though in one a search found only a part of the path. Their r²SCAN+rVV10 barriers and other energies differed by a mean 0.018 eV (under 2%), and by at most 0.05 eV but for two reaction energies (0.13 and 0.28 eV), whose searches probably found different products. The other 2 weren't compared. RPBE has no dispersion term, so can put a state that dispersion binds, as it does a large adsorbed molecule, far too high. The methods' agreement is therefore also counted without it."}], "members": [{"member": "Si(100)-(2×1), with one NH₂ and one H on each dimer, and every NH₂ on the same side of the row; site 1; (*Si)₂(*SiH)Si(NH₂); bond to *Si (a back bond)", "r²SCAN+rVV10": 2.08, "HSE06-D3(BJ)": 2.35, "rev-vdW-DF2": 1.97, "RPBE": 2.28, "ωB97M-V on a cluster": 2.37}, {"member": "Si(100)-(2×1), with one NH₂ and one H on each dimer, and every NH₂ on the same side of the row; site 1; (*Si)₂(*SiH)Si(NH₂); bond to *SiH (a dimer bond)", "note": "Its own record lists a doubt. It includes the relay's own desorption. A proton is held on the way by the surface's own N, so the surface helps this path as a base or a relay would. The relay gives its proton to the NH₂ on the reacting atom itself, which delivers it after the bond has parted, without the relay. The F first binds to a neighbouring Si, and moves over from there. ", "r²SCAN+rVV10": 0.5, "HSE06-D3(BJ)": 0.52, "rev-vdW-DF2": 0.49, "RPBE": 0.52}, {"member": "amorphous Si₂N₂O with 1.7 NH₂, 3.4 OH and 3.4 NH per nm²; site 2; (*N)(*O)₂Si(NH₂); bond to *N (a back bond)", "note": "Its own record lists a doubt.", "r²SCAN+rVV10": 1.32, "HSE06-D3(BJ)": 1.42, "rev-vdW-DF2": 1.34, "RPBE": 1.45}, {"member": "amorphous Si₂N₂O with 1.7 NH₂, 3.4 OH and 3.4 NH per nm²; site 2; (*N)(*O)₂Si(NH₂); bond to *O (a back bond)", "note": "Its own record lists a doubt. It includes the relay's own desorption. In r²SCAN+rVV10 its surface after the step lies 0.31 eV above the lowest product found, so a better way to the gas may need up to that much less.", "r²SCAN+rVV10": 1.37, "HSE06-D3(BJ)": 1.39, "rev-vdW-DF2": 1.38, "RPBE": 1.26}, {"member": "amorphous Si₃N₄ with 4.3 NH₂ and 4.3 NH per nm²; site 1; (*N)₃Si(NH₂); bond to *N (a back bond)", "note": "Its own record lists a doubt.", "r²SCAN+rVV10": 1.2, "HSE06-D3(BJ)": 1.34, "rev-vdW-DF2": 1.25, "RPBE": 1.38}, {"member": "amorphous Si₃N₄ with 4.3 NH₂ and 4.3 NH per nm²; site 2; (*N)₂(*NH)Si(NH₂); bond to *N (a back bond)", "note": "Its own record lists a doubt.", "r²SCAN+rVV10": 1.38, "HSE06-D3(BJ)": 1.54, "rev-vdW-DF2": 1.36, "RPBE": 1.55}, {"member": "amorphous Si₃N₄ with 4.3 NH₂ and 4.3 NH per nm²; site 2; (*N)₂(*NH)Si(NH₂); bond to *NH (a back bond)", "note": "No path was found. The bond may stay as a dative one, so this is an addition across it."}, {"member": "amorphous Si₃N₄ with 4.3 NH₂ and 4.3 NH per nm²; site 3; (*N)₃Si(NH₂); bond to *N (a back bond)", "note": "Its own record lists a doubt. In its adsorbed complex a proton is shared or has passed to a base. A proton is held on the way by the surface's own N, so the surface helps this path as a base or a relay would. The relay gives its proton to the NH₂ on the reacting atom itself, which delivers it at the highest saddle, without the relay. Between the saddles that group turns and the water moves by 4 Å, which wasn't followed. ", "r²SCAN+rVV10": 1.43, "HSE06-D3(BJ)": 1.48, "rev-vdW-DF2": 1.53, "RPBE": 1.58}, {"member": "α-cristobalite SiO₂(101) with 4.9 NH₂ per nm²; site 1; (*O)₃Si(NH₂); bond to *O (a back bond)", "note": "Its own record lists a doubt. It includes the relay's own desorption. In r²SCAN+rVV10 its surface after the step lies 0.97 eV above the lowest product found, so a better way to the gas may need up to that much less.", "r²SCAN+rVV10": 1.77, "CCSD(T) on a cluster": 1.69, "HSE06-D3(BJ)": 1.81, "rev-vdW-DF2": 1.86, "RPBE": 1.83, "ωB97M-V on a cluster": 1.7}, {"member": "α-cristobalite SiO₂(101) with 4.9 single silanols per nm²; site 1; (*O)₃Si(NH₂); bond to *O (a back bond)", "note": "Its own record lists a doubt. In its adsorbed complex a proton is shared or has passed to a base. It includes the relay's own desorption. In r²SCAN+rVV10 its surface after the step lies 0.73 eV above the lowest product found, so a better way to the gas may need up to that much less.", "r²SCAN+rVV10": 1.81, "CCSD(T) on a cluster": 1.74, "HSE06-D3(BJ)": 1.85, "rev-vdW-DF2": 1.87, "RPBE": 1.86, "ωB97M-V on a cluster": 1.77}, {"member": "β-Si₃N₄(10-10) with 4.5 NH₂ and 4.5 NH per nm²; site 1; (*N)₃Si(NH₂); bond to *N (a back bond)", "note": "No path was found."}], "agreement": {"margin": 0.03, "all methods but RPBE and ωB97M-V on a cluster and CCSD(T) on a cluster": {"on_each_member's_sign": {"agree": 9, "disagree": 0}, "on_each_pair's_order": {"agree": 31, "disagree": 1, "too_close_to_tell": 4}}, "all methods": {"on_each_member's_sign": {"agree": 9, "disagree": 0}, "on_each_pair's_order": {"agree": 30, "disagree": 3, "too_close_to_tell": 3}}, "HSE06-D3(BJ) against r²SCAN+rVV10": {"on_each_member's_sign": {"agree": 9, "disagree": 0}, "on_each_pair's_order": {"agree": 33, "disagree": 1, "too_close_to_tell": 2}, "mean_difference": 0.0933, "mean_absolute_difference_as_percent_of_the_mean_size": 6.5, "mean_absolute_difference_in_changes_between_members_as_percent_of_their_mean_size": 18.4}, "rev-vdW-DF2 against r²SCAN+rVV10": {"on_each_member's_sign": {"agree": 9, "disagree": 0}, "on_each_pair's_order": {"agree": 33, "disagree": 0, "too_close_to_tell": 3}, "mean_difference": 0.0211, "mean_absolute_difference_as_percent_of_the_mean_size": 3.7, "mean_absolute_difference_in_changes_between_members_as_percent_of_their_mean_size": 14.8}, "RPBE against r²SCAN+rVV10": {"on_each_member's_sign": {"agree": 9, "disagree": 0}, "on_each_pair's_order": {"agree": 31, "disagree": 2, "too_close_to_tell": 3}, "mean_difference": 0.0944, "mean_absolute_difference_as_percent_of_the_mean_size": 8.3, "mean_absolute_difference_in_changes_between_members_as_percent_of_their_mean_size": 22.5}, "ωB97M-V on a cluster against r²SCAN+rVV10": {"on_each_member's_sign": {"agree": 3, "disagree": 0}, "on_each_pair's_order": {"agree": 3, "disagree": 0}, "mean_difference": 0.06, "mean_absolute_difference_as_percent_of_the_mean_size": 7.1, "mean_absolute_difference_in_changes_between_members_as_percent_of_their_mean_size": 116.1}, "CCSD(T) on a cluster against r²SCAN+rVV10": {"on_each_member's_sign": {"agree": 2, "disagree": 0}, "on_each_pair's_order": {"agree": 1, "disagree": 0}, "mean_difference": -0.075, "mean_absolute_difference_as_percent_of_the_mean_size": 4.2, "mean_absolute_difference_in_changes_between_members_as_percent_of_their_mean_size": 25.0}}}, {"quantity": "the saddle's energy from the gas, in eV", "methods_and_checks": [{"for": ["Si(100)-(2×1), with one NH₂ and one H on each dimer, and every NH₂ on the same side of the row; site 1; (*Si)₂(*SiH)Si(NH₂); bond to *Si (a back bond)", "Si(100)-(2×1), with one NH₂ and one H on each dimer, and every NH₂ on the same side of the row; site 1; (*Si)₂(*SiH)Si(NH₂); bond to *SiH (a dimer bond)", "α-cristobalite SiO₂(101) with 4.9 NH₂ per nm²; site 1; (*O)₃Si(NH₂); bond to *O (a back bond)", "α-cristobalite SiO₂(101) with 4.9 single silanols per nm²; site 1; (*O)₃Si(NH₂); bond to *O (a back bond)"], "about": "Plane-wave PAW DFT on slabs in VASP 6.6.1, with no zero-point terms. A learned potential proposed the structures, r²SCAN+rVV10 converged them, and any other method is a single point on those. Where 17 saddles from the same search were set against experiments, mostly for small molecules on silicon and metals, r²SCAN+rVV10's energy from the gas was off by 0.38 eV on average (70% of their mean size), and too low in 16. Against seven measured activation energies of eliminations from silanes, halodisilanes and germanes in the gas, r²SCAN+rVV10 with zero-point terms was off by 0.18 eV on average (8%), and missed our mark on the changes between like reactions (0.28 eV off, or about 100% of their mean size). On those molecules ωB97M-V (7%) and CCSD(T) (5%) met our marks. The highest step of one atom's removal didn't predict the measured activation energies of eight whole etches of Si and SiO₂, and missed our mark. Three of those, all by halogens or their atoms, had a stage for which no path to a stable product was found, and the other five were off by 0.8 eV on average (about 80%). These checks, and any counts of repeated searches, are from calculations in our DFT code, another code. The quickest 26 of 28 steps that were searched afresh in both codes had the same sort of outcome, though in one a search found only a part of the path. Their r²SCAN+rVV10 barriers and other energies differed by a mean 0.018 eV (under 2%), and by at most 0.05 eV but for two reaction energies (0.13 and 0.28 eV), whose searches probably found different products. The other 2 weren't compared. RPBE has no dispersion term, so can put a state that dispersion binds, as it does a large adsorbed molecule, far too high. The methods' agreement is therefore also counted without it. A value “on a cluster” is a hybrid's on the slab, corrected to the named method on a cluster that is cut from it, and so isn't independent of that hybrid's."}, {"for": ["amorphous Si₂N₂O with 1.7 NH₂, 3.4 OH and 3.4 NH per nm²; site 2; (*N)(*O)₂Si(NH₂); bond to *N (a back bond)", "amorphous Si₂N₂O with 1.7 NH₂, 3.4 OH and 3.4 NH per nm²; site 2; (*N)(*O)₂Si(NH₂); bond to *O (a back bond)", "amorphous Si₃N₄ with 4.3 NH₂ and 4.3 NH per nm²; site 1; (*N)₃Si(NH₂); bond to *N (a back bond)", "amorphous Si₃N₄ with 4.3 NH₂ and 4.3 NH per nm²; site 2; (*N)₂(*NH)Si(NH₂); bond to *N (a back bond)", "amorphous Si₃N₄ with 4.3 NH₂ and 4.3 NH per nm²; site 2; (*N)₂(*NH)Si(NH₂); bond to *NH (a back bond)", "amorphous Si₃N₄ with 4.3 NH₂ and 4.3 NH per nm²; site 3; (*N)₃Si(NH₂); bond to *N (a back bond)", "β-Si₃N₄(10-10) with 4.5 NH₂ and 4.5 NH per nm²; site 1; (*N)₃Si(NH₂); bond to *N (a back bond)"], "about": "Plane-wave PAW DFT on slabs in VASP 6.6.1, with no zero-point terms. A learned potential proposed the structures, r²SCAN+rVV10 converged them, and any other method is a single point on those. Where 17 saddles from the same search were set against experiments, mostly for small molecules on silicon and metals, r²SCAN+rVV10's energy from the gas was off by 0.38 eV on average (70% of their mean size), and too low in 16. Against seven measured activation energies of eliminations from silanes, halodisilanes and germanes in the gas, r²SCAN+rVV10 with zero-point terms was off by 0.18 eV on average (8%), and missed our mark on the changes between like reactions (0.28 eV off, or about 100% of their mean size). On those molecules ωB97M-V (7%) and CCSD(T) (5%) met our marks. The highest step of one atom's removal didn't predict the measured activation energies of eight whole etches of Si and SiO₂, and missed our mark. Three of those, all by halogens or their atoms, had a stage for which no path to a stable product was found, and the other five were off by 0.8 eV on average (about 80%). These checks, and any counts of repeated searches, are from calculations in our DFT code, another code. The quickest 26 of 28 steps that were searched afresh in both codes had the same sort of outcome, though in one a search found only a part of the path. Their r²SCAN+rVV10 barriers and other energies differed by a mean 0.018 eV (under 2%), and by at most 0.05 eV but for two reaction energies (0.13 and 0.28 eV), whose searches probably found different products. The other 2 weren't compared. RPBE has no dispersion term, so can put a state that dispersion binds, as it does a large adsorbed molecule, far too high. The methods' agreement is therefore also counted without it."}], "members": [{"member": "Si(100)-(2×1), with one NH₂ and one H on each dimer, and every NH₂ on the same side of the row; site 1; (*Si)₂(*SiH)Si(NH₂); bond to *Si (a back bond)", "r²SCAN+rVV10": 0.63, "HSE06-D3(BJ)": 1.02, "rev-vdW-DF2": 0.6, "RPBE": 1.68, "ωB97M-V on a cluster": 1.09}, {"member": "Si(100)-(2×1), with one NH₂ and one H on each dimer, and every NH₂ on the same side of the row; site 1; (*Si)₂(*SiH)Si(NH₂); bond to *SiH (a dimer bond)", "note": "Only a part of the step has a saddle."}, {"member": "amorphous Si₂N₂O with 1.7 NH₂, 3.4 OH and 3.4 NH per nm²; site 2; (*N)(*O)₂Si(NH₂); bond to *N (a back bond)", "note": "Its own record lists a doubt.", "r²SCAN+rVV10": -0.4, "HSE06-D3(BJ)": -0.16, "rev-vdW-DF2": -0.3, "RPBE": 0.55}, {"member": "amorphous Si₂N₂O with 1.7 NH₂, 3.4 OH and 3.4 NH per nm²; site 2; (*N)(*O)₂Si(NH₂); bond to *O (a back bond)", "note": "Its own record lists a doubt.", "r²SCAN+rVV10": -0.85, "HSE06-D3(BJ)": -0.56, "rev-vdW-DF2": -0.7, "RPBE": 0.45}, {"member": "amorphous Si₃N₄ with 4.3 NH₂ and 4.3 NH per nm²; site 1; (*N)₃Si(NH₂); bond to *N (a back bond)", "note": "Its own record lists a doubt.", "r²SCAN+rVV10": -0.54, "HSE06-D3(BJ)": -0.35, "rev-vdW-DF2": -0.43, "RPBE": 0.36}, {"member": "amorphous Si₃N₄ with 4.3 NH₂ and 4.3 NH per nm²; site 2; (*N)₂(*NH)Si(NH₂); bond to *N (a back bond)", "note": "Its own record lists a doubt.", "r²SCAN+rVV10": -0.37, "HSE06-D3(BJ)": -0.15, "rev-vdW-DF2": -0.32, "RPBE": 0.53}, {"member": "amorphous Si₃N₄ with 4.3 NH₂ and 4.3 NH per nm²; site 2; (*N)₂(*NH)Si(NH₂); bond to *NH (a back bond)", "note": "No path was found. The bond may stay as a dative one, so this is an addition across it."}, {"member": "amorphous Si₃N₄ with 4.3 NH₂ and 4.3 NH per nm²; site 3; (*N)₃Si(NH₂); bond to *N (a back bond)", "note": "Its own record lists a doubt. In its adsorbed complex a proton is shared or has passed to a base. A proton is held on the way by the surface's own N, so the surface helps this path as a base or a relay would. The relay gives its proton to the NH₂ on the reacting atom itself, which delivers it at the highest saddle, without the relay. Between the saddles that group turns and the water moves by 4 Å, which wasn't followed. ", "r²SCAN+rVV10": -0.23, "HSE06-D3(BJ)": -0.06, "rev-vdW-DF2": -0.04, "RPBE": 0.73}, {"member": "α-cristobalite SiO₂(101) with 4.9 NH₂ per nm²; site 1; (*O)₃Si(NH₂); bond to *O (a back bond)", "note": "Its own record lists a doubt.", "r²SCAN+rVV10": 0.09, "CCSD(T) on a cluster": 0.52, "HSE06-D3(BJ)": 0.33, "rev-vdW-DF2": 0.18, "RPBE": 0.98, "ωB97M-V on a cluster": 0.38}, {"member": "α-cristobalite SiO₂(101) with 4.9 single silanols per nm²; site 1; (*O)₃Si(NH₂); bond to *O (a back bond)", "note": "Its own record lists a doubt. In its adsorbed complex a proton is shared or has passed to a base.", "r²SCAN+rVV10": -0.31, "CCSD(T) on a cluster": 0.0, "HSE06-D3(BJ)": -0.1, "rev-vdW-DF2": -0.13, "RPBE": 0.68, "ωB97M-V on a cluster": -0.13}, {"member": "β-Si₃N₄(10-10) with 4.5 NH₂ and 4.5 NH per nm²; site 1; (*N)₃Si(NH₂); bond to *N (a back bond)", "note": "No path was found."}], "agreement": {"margin": 0.03, "all methods but RPBE and ωB97M-V on a cluster and CCSD(T) on a cluster": {"on_each_member's_sign": {"agree": 8, "disagree": 0}, "on_each_pair's_order": {"agree": 27, "disagree": 0, "too_close_to_tell": 1}}, "all methods": {"on_each_member's_sign": {"agree": 2, "disagree": 6}, "on_each_pair's_order": {"agree": 26, "disagree": 1, "too_close_to_tell": 1}}, "HSE06-D3(BJ) against r²SCAN+rVV10": {"on_each_member's_sign": {"agree": 8, "disagree": 0}, "on_each_pair's_order": {"agree": 27, "disagree": 0, "too_close_to_tell": 1}, "mean_difference": 0.244, "mean_absolute_difference_as_percent_of_the_mean_size": 57.0, "mean_absolute_difference_in_changes_between_members_as_percent_of_their_mean_size": 15.3}, "rev-vdW-DF2 against r²SCAN+rVV10": {"on_each_member's_sign": {"agree": 8, "disagree": 0}, "on_each_pair's_order": {"agree": 27, "disagree": 0, "too_close_to_tell": 1}, "mean_difference": 0.105, "mean_absolute_difference_as_percent_of_the_mean_size": 26.3, "mean_absolute_difference_in_changes_between_members_as_percent_of_their_mean_size": 16.9}, "RPBE against r²SCAN+rVV10": {"on_each_member's_sign": {"agree": 2, "disagree": 6}, "on_each_pair's_order": {"agree": 26, "disagree": 1, "too_close_to_tell": 1}, "mean_difference": 0.992, "mean_absolute_difference_as_percent_of_the_mean_size": 232.2, "mean_absolute_difference_in_changes_between_members_as_percent_of_their_mean_size": 27.7}, "ωB97M-V on a cluster against r²SCAN+rVV10": {"on_each_member's_sign": {"agree": 3, "disagree": 0}, "on_each_pair's_order": {"agree": 3, "disagree": 0}, "mean_difference": 0.31, "mean_absolute_difference_as_percent_of_the_mean_size": 90.3, "mean_absolute_difference_in_changes_between_members_as_percent_of_their_mean_size": 29.8}, "CCSD(T) on a cluster against r²SCAN+rVV10": {"on_each_member's_sign": {"agree": 1, "disagree": 0, "too_close_to_tell": 1}, "on_each_pair's_order": {"agree": 1, "disagree": 0}, "mean_difference": 0.37, "mean_absolute_difference_as_percent_of_the_mean_size": 185.0, "mean_absolute_difference_in_changes_between_members_as_percent_of_their_mean_size": 30.0}}}, {"quantity": "the adsorption energy, in eV", "methods_and_checks": [{"for": ["Si(100)-(2×1), with one NH₂ and one H on each dimer, and every NH₂ on the same side of the row; site 1; (*Si)₂(*SiH)Si(NH₂); bond to *Si (a back bond)", "Si(100)-(2×1), with one NH₂ and one H on each dimer, and every NH₂ on the same side of the row; site 1; (*Si)₂(*SiH)Si(NH₂); bond to *SiH (a dimer bond)", "α-cristobalite SiO₂(101) with 4.9 NH₂ per nm²; site 1; (*O)₃Si(NH₂); bond to *O (a back bond)", "α-cristobalite SiO₂(101) with 4.9 single silanols per nm²; site 1; (*O)₃Si(NH₂); bond to *O (a back bond)"], "about": "Plane-wave PAW DFT on slabs in VASP 6.6.1, with no zero-point terms. A learned potential proposed the structures, r²SCAN+rVV10 converged them, and any other method is a single point on those. Where 17 saddles from the same search were set against experiments, mostly for small molecules on silicon and metals, r²SCAN+rVV10's energy from the gas was off by 0.38 eV on average (70% of their mean size), and too low in 16. Against seven measured activation energies of eliminations from silanes, halodisilanes and germanes in the gas, r²SCAN+rVV10 with zero-point terms was off by 0.18 eV on average (8%), and missed our mark on the changes between like reactions (0.28 eV off, or about 100% of their mean size). On those molecules ωB97M-V (7%) and CCSD(T) (5%) met our marks. The highest step of one atom's removal didn't predict the measured activation energies of eight whole etches of Si and SiO₂, and missed our mark. Three of those, all by halogens or their atoms, had a stage for which no path to a stable product was found, and the other five were off by 0.8 eV on average (about 80%). These checks, and any counts of repeated searches, are from calculations in our DFT code, another code. The quickest 26 of 28 steps that were searched afresh in both codes had the same sort of outcome, though in one a search found only a part of the path. Their r²SCAN+rVV10 barriers and other energies differed by a mean 0.018 eV (under 2%), and by at most 0.05 eV but for two reaction energies (0.13 and 0.28 eV), whose searches probably found different products. The other 2 weren't compared. RPBE has no dispersion term, so can put a state that dispersion binds, as it does a large adsorbed molecule, far too high. The methods' agreement is therefore also counted without it. A value “on a cluster” is a hybrid's on the slab, corrected to the named method on a cluster that is cut from it, and so isn't independent of that hybrid's."}, {"for": ["amorphous Si₂N₂O with 1.7 NH₂, 3.4 OH and 3.4 NH per nm²; site 2; (*N)(*O)₂Si(NH₂); bond to *N (a back bond)", "amorphous Si₂N₂O with 1.7 NH₂, 3.4 OH and 3.4 NH per nm²; site 2; (*N)(*O)₂Si(NH₂); bond to *O (a back bond)", "amorphous Si₃N₄ with 4.3 NH₂ and 4.3 NH per nm²; site 1; (*N)₃Si(NH₂); bond to *N (a back bond)", "amorphous Si₃N₄ with 4.3 NH₂ and 4.3 NH per nm²; site 2; (*N)₂(*NH)Si(NH₂); bond to *N (a back bond)", "amorphous Si₃N₄ with 4.3 NH₂ and 4.3 NH per nm²; site 2; (*N)₂(*NH)Si(NH₂); bond to *NH (a back bond)", "amorphous Si₃N₄ with 4.3 NH₂ and 4.3 NH per nm²; site 3; (*N)₃Si(NH₂); bond to *N (a back bond)"], "about": "Plane-wave PAW DFT on slabs in VASP 6.6.1, with no zero-point terms. A learned potential proposed the structures, r²SCAN+rVV10 converged them, and any other method is a single point on those. Where 17 saddles from the same search were set against experiments, mostly for small molecules on silicon and metals, r²SCAN+rVV10's energy from the gas was off by 0.38 eV on average (70% of their mean size), and too low in 16. Against seven measured activation energies of eliminations from silanes, halodisilanes and germanes in the gas, r²SCAN+rVV10 with zero-point terms was off by 0.18 eV on average (8%), and missed our mark on the changes between like reactions (0.28 eV off, or about 100% of their mean size). On those molecules ωB97M-V (7%) and CCSD(T) (5%) met our marks. The highest step of one atom's removal didn't predict the measured activation energies of eight whole etches of Si and SiO₂, and missed our mark. Three of those, all by halogens or their atoms, had a stage for which no path to a stable product was found, and the other five were off by 0.8 eV on average (about 80%). These checks, and any counts of repeated searches, are from calculations in our DFT code, another code. The quickest 26 of 28 steps that were searched afresh in both codes had the same sort of outcome, though in one a search found only a part of the path. Their r²SCAN+rVV10 barriers and other energies differed by a mean 0.018 eV (under 2%), and by at most 0.05 eV but for two reaction energies (0.13 and 0.28 eV), whose searches probably found different products. The other 2 weren't compared. RPBE has no dispersion term, so can put a state that dispersion binds, as it does a large adsorbed molecule, far too high. The methods' agreement is therefore also counted without it."}], "members": [{"member": "Si(100)-(2×1), with one NH₂ and one H on each dimer, and every NH₂ on the same side of the row; site 1; (*Si)₂(*SiH)Si(NH₂); bond to *Si (a back bond)", "r²SCAN+rVV10": -1.44, "HSE06-D3(BJ)": -1.33, "rev-vdW-DF2": -1.37, "RPBE": -0.59, "ωB97M-V on a cluster": -1.28}, {"member": "Si(100)-(2×1), with one NH₂ and one H on each dimer, and every NH₂ on the same side of the row; site 1; (*Si)₂(*SiH)Si(NH₂); bond to *SiH (a dimer bond)", "note": "Its own record lists a doubt.", "r²SCAN+rVV10": -1.44, "HSE06-D3(BJ)": -1.33, "rev-vdW-DF2": -1.37, "RPBE": -0.6, "ωB97M-V on a cluster": -1.28}, {"member": "amorphous Si₂N₂O with 1.7 NH₂, 3.4 OH and 3.4 NH per nm²; site 2; (*N)(*O)₂Si(NH₂); bond to *N (a back bond)", "note": "Its own record lists a doubt.", "r²SCAN+rVV10": -1.72, "HSE06-D3(BJ)": -1.58, "rev-vdW-DF2": -1.64, "RPBE": -0.9}, {"member": "amorphous Si₂N₂O with 1.7 NH₂, 3.4 OH and 3.4 NH per nm²; site 2; (*N)(*O)₂Si(NH₂); bond to *O (a back bond)", "note": "Its own record lists a doubt.", "r²SCAN+rVV10": -1.72, "HSE06-D3(BJ)": -1.6, "rev-vdW-DF2": -1.61, "RPBE": -0.81}, {"member": "amorphous Si₃N₄ with 4.3 NH₂ and 4.3 NH per nm²; site 1; (*N)₃Si(NH₂); bond to *N (a back bond)", "note": "Its own record lists a doubt.", "r²SCAN+rVV10": -1.74, "HSE06-D3(BJ)": -1.69, "rev-vdW-DF2": -1.68, "RPBE": -1.02}, {"member": "amorphous Si₃N₄ with 4.3 NH₂ and 4.3 NH per nm²; site 2; (*N)₂(*NH)Si(NH₂); bond to *N (a back bond)", "note": "Its own record lists a doubt.", "r²SCAN+rVV10": -1.74, "HSE06-D3(BJ)": -1.69, "rev-vdW-DF2": -1.68, "RPBE": -1.02}, {"member": "amorphous Si₃N₄ with 4.3 NH₂ and 4.3 NH per nm²; site 2; (*N)₂(*NH)Si(NH₂); bond to *NH (a back bond)", "note": "Its own record lists a doubt. The bond may stay as a dative one, so this is an addition across it.", "r²SCAN+rVV10": -1.74, "HSE06-D3(BJ)": -1.69, "rev-vdW-DF2": -1.68, "RPBE": -1.02}, {"member": "amorphous Si₃N₄ with 4.3 NH₂ and 4.3 NH per nm²; site 3; (*N)₃Si(NH₂); bond to *N (a back bond)", "note": "Its own record lists a doubt. In its adsorbed complex a proton is shared or has passed to a base.", "r²SCAN+rVV10": -1.65, "HSE06-D3(BJ)": -1.54, "rev-vdW-DF2": -1.58, "RPBE": -0.86}, {"member": "α-cristobalite SiO₂(101) with 4.9 NH₂ per nm²; site 1; (*O)₃Si(NH₂); bond to *O (a back bond)", "note": "Its own record lists a doubt.", "r²SCAN+rVV10": -1.37, "CCSD(T) on a cluster": -1.15, "HSE06-D3(BJ)": -1.28, "rev-vdW-DF2": -1.28, "RPBE": -0.73, "ωB97M-V on a cluster": -1.21}, {"member": "α-cristobalite SiO₂(101) with 4.9 single silanols per nm²; site 1; (*O)₃Si(NH₂); bond to *O (a back bond)", "note": "Its own record lists a doubt. In its adsorbed complex a proton is shared or has passed to a base.", "r²SCAN+rVV10": -1.65, "CCSD(T) on a cluster": -1.41, "HSE06-D3(BJ)": -1.55, "rev-vdW-DF2": -1.53, "RPBE": -0.99, "ωB97M-V on a cluster": -1.47}], "agreement": {"margin": 0.03, "all methods but RPBE and ωB97M-V on a cluster and CCSD(T) on a cluster": {"on_each_member's_sign": {"agree": 10, "disagree": 0}, "on_each_pair's_order": {"agree": 31, "disagree": 0, "too_close_to_tell": 14}}, "all methods": {"on_each_member's_sign": {"agree": 10, "disagree": 0}, "on_each_pair's_order": {"agree": 25, "disagree": 6, "too_close_to_tell": 14}}, "HSE06-D3(BJ) against r²SCAN+rVV10": {"on_each_member's_sign": {"agree": 10, "disagree": 0}, "on_each_pair's_order": {"agree": 32, "disagree": 0, "too_close_to_tell": 13}, "mean_difference": 0.093, "mean_absolute_difference_as_percent_of_the_mean_size": 5.7, "mean_absolute_difference_in_changes_between_members_as_percent_of_their_mean_size": 23.2}, "rev-vdW-DF2 against r²SCAN+rVV10": {"on_each_member's_sign": {"agree": 10, "disagree": 0}, "on_each_pair's_order": {"agree": 32, "disagree": 0, "too_close_to_tell": 13}, "mean_difference": 0.079, "mean_absolute_difference_as_percent_of_the_mean_size": 4.9, "mean_absolute_difference_in_changes_between_members_as_percent_of_their_mean_size": 14.8}, "RPBE against r²SCAN+rVV10": {"on_each_member's_sign": {"agree": 10, "disagree": 0}, "on_each_pair's_order": {"agree": 25, "disagree": 5, "too_close_to_tell": 15}, "mean_difference": 0.767, "mean_absolute_difference_as_percent_of_the_mean_size": 47.3, "mean_absolute_difference_in_changes_between_members_as_percent_of_their_mean_size": 65.6}, "ωB97M-V on a cluster against r²SCAN+rVV10": {"on_each_member's_sign": {"agree": 4, "disagree": 0}, "on_each_pair's_order": {"agree": 5, "disagree": 0, "too_close_to_tell": 1}, "mean_difference": 0.165, "mean_absolute_difference_as_percent_of_the_mean_size": 11.2, "mean_absolute_difference_in_changes_between_members_as_percent_of_their_mean_size": 7.1}, "CCSD(T) on a cluster against r²SCAN+rVV10": {"on_each_member's_sign": {"agree": 2, "disagree": 0}, "on_each_pair's_order": {"agree": 1, "disagree": 0}, "mean_difference": 0.23, "mean_absolute_difference_as_percent_of_the_mean_size": 15.2, "mean_absolute_difference_in_changes_between_members_as_percent_of_their_mean_size": 7.1}}}, {"quantity": "the reaction energy, in eV", "methods_and_checks": [{"for": ["Si(100)-(2×1), with one NH₂ and one H on each dimer, and every NH₂ on the same side of the row; site 1; (*Si)₂(*SiH)Si(NH₂); bond to *Si (a back bond)", "Si(100)-(2×1), with one NH₂ and one H on each dimer, and every NH₂ on the same side of the row; site 1; (*Si)₂(*SiH)Si(NH₂); bond to *SiH (a dimer bond)", "α-cristobalite SiO₂(101) with 4.9 NH₂ per nm²; site 1; (*O)₃Si(NH₂); bond to *O (a back bond)", "α-cristobalite SiO₂(101) with 4.9 single silanols per nm²; site 1; (*O)₃Si(NH₂); bond to *O (a back bond)"], "about": "Plane-wave PAW DFT on slabs in VASP 6.6.1, with no zero-point terms. A learned potential proposed the structures, r²SCAN+rVV10 converged them, and any other method is a single point on those. Where 17 saddles from the same search were set against experiments, mostly for small molecules on silicon and metals, r²SCAN+rVV10's energy from the gas was off by 0.38 eV on average (70% of their mean size), and too low in 16. Against seven measured activation energies of eliminations from silanes, halodisilanes and germanes in the gas, r²SCAN+rVV10 with zero-point terms was off by 0.18 eV on average (8%), and missed our mark on the changes between like reactions (0.28 eV off, or about 100% of their mean size). On those molecules ωB97M-V (7%) and CCSD(T) (5%) met our marks. The highest step of one atom's removal didn't predict the measured activation energies of eight whole etches of Si and SiO₂, and missed our mark. Three of those, all by halogens or their atoms, had a stage for which no path to a stable product was found, and the other five were off by 0.8 eV on average (about 80%). These checks, and any counts of repeated searches, are from calculations in our DFT code, another code. The quickest 26 of 28 steps that were searched afresh in both codes had the same sort of outcome, though in one a search found only a part of the path. Their r²SCAN+rVV10 barriers and other energies differed by a mean 0.018 eV (under 2%), and by at most 0.05 eV but for two reaction energies (0.13 and 0.28 eV), whose searches probably found different products. The other 2 weren't compared. RPBE has no dispersion term, so can put a state that dispersion binds, as it does a large adsorbed molecule, far too high. The methods' agreement is therefore also counted without it. A value “on a cluster” is a hybrid's on the slab, corrected to the named method on a cluster that is cut from it, and so isn't independent of that hybrid's."}, {"for": ["amorphous Si₂N₂O with 1.7 NH₂, 3.4 OH and 3.4 NH per nm²; site 2; (*N)(*O)₂Si(NH₂); bond to *N (a back bond)", "amorphous Si₂N₂O with 1.7 NH₂, 3.4 OH and 3.4 NH per nm²; site 2; (*N)(*O)₂Si(NH₂); bond to *O (a back bond)", "amorphous Si₃N₄ with 4.3 NH₂ and 4.3 NH per nm²; site 1; (*N)₃Si(NH₂); bond to *N (a back bond)", "amorphous Si₃N₄ with 4.3 NH₂ and 4.3 NH per nm²; site 2; (*N)₂(*NH)Si(NH₂); bond to *N (a back bond)", "amorphous Si₃N₄ with 4.3 NH₂ and 4.3 NH per nm²; site 2; (*N)₂(*NH)Si(NH₂); bond to *NH (a back bond)", "amorphous Si₃N₄ with 4.3 NH₂ and 4.3 NH per nm²; site 3; (*N)₃Si(NH₂); bond to *N (a back bond)", "β-Si₃N₄(10-10) with 4.5 NH₂ and 4.5 NH per nm²; site 1; (*N)₃Si(NH₂); bond to *N (a back bond)"], "about": "Plane-wave PAW DFT on slabs in VASP 6.6.1, with no zero-point terms. A learned potential proposed the structures, r²SCAN+rVV10 converged them, and any other method is a single point on those. Where 17 saddles from the same search were set against experiments, mostly for small molecules on silicon and metals, r²SCAN+rVV10's energy from the gas was off by 0.38 eV on average (70% of their mean size), and too low in 16. Against seven measured activation energies of eliminations from silanes, halodisilanes and germanes in the gas, r²SCAN+rVV10 with zero-point terms was off by 0.18 eV on average (8%), and missed our mark on the changes between like reactions (0.28 eV off, or about 100% of their mean size). On those molecules ωB97M-V (7%) and CCSD(T) (5%) met our marks. The highest step of one atom's removal didn't predict the measured activation energies of eight whole etches of Si and SiO₂, and missed our mark. Three of those, all by halogens or their atoms, had a stage for which no path to a stable product was found, and the other five were off by 0.8 eV on average (about 80%). These checks, and any counts of repeated searches, are from calculations in our DFT code, another code. The quickest 26 of 28 steps that were searched afresh in both codes had the same sort of outcome, though in one a search found only a part of the path. Their r²SCAN+rVV10 barriers and other energies differed by a mean 0.018 eV (under 2%), and by at most 0.05 eV but for two reaction energies (0.13 and 0.28 eV), whose searches probably found different products. The other 2 weren't compared. RPBE has no dispersion term, so can put a state that dispersion binds, as it does a large adsorbed molecule, far too high. The methods' agreement is therefore also counted without it."}], "members": [{"member": "Si(100)-(2×1), with one NH₂ and one H on each dimer, and every NH₂ on the same side of the row; site 1; (*Si)₂(*SiH)Si(NH₂); bond to *Si (a back bond)", "note": "It's to the lowest product found, which is at another bond or site than the path. The path's own is -0.78 eV in r²SCAN+rVV10.", "r²SCAN+rVV10": -0.95, "HSE06-D3(BJ)": -0.7, "rev-vdW-DF2": -0.81, "RPBE": -0.33}, {"member": "Si(100)-(2×1), with one NH₂ and one H on each dimer, and every NH₂ on the same side of the row; site 1; (*Si)₂(*SiH)Si(NH₂); bond to *SiH (a dimer bond)", "note": "Its own record lists a doubt. It's to the lowest product found. The path's own is -1.54 eV in r²SCAN+rVV10.", "r²SCAN+rVV10": -1.57, "HSE06-D3(BJ)": -1.38, "rev-vdW-DF2": -1.4, "RPBE": -0.84}, {"member": "amorphous Si₂N₂O with 1.7 NH₂, 3.4 OH and 3.4 NH per nm²; site 2; (*N)(*O)₂Si(NH₂); bond to *N (a back bond)", "note": "Its own record lists a doubt. It's to the lowest product found. The path's own is -0.68 eV in r²SCAN+rVV10. ", "r²SCAN+rVV10": -0.81, "HSE06-D3(BJ)": -0.68, "rev-vdW-DF2": -0.6, "RPBE": -0.12}, {"member": "amorphous Si₂N₂O with 1.7 NH₂, 3.4 OH and 3.4 NH per nm²; site 2; (*N)(*O)₂Si(NH₂); bond to *O (a back bond)", "note": "Its own record lists a doubt. It's to the lowest product found, which is at another bond or site than the path. The path's own is -0.34 eV in r²SCAN+rVV10.", "r²SCAN+rVV10": -0.65, "HSE06-D3(BJ)": -0.61, "rev-vdW-DF2": -0.49, "RPBE": -0.09}, {"member": "amorphous Si₃N₄ with 4.3 NH₂ and 4.3 NH per nm²; site 1; (*N)₃Si(NH₂); bond to *N (a back bond)", "note": "Its own record lists a doubt. It's to the lowest product found, which is at another bond or site than the path. The path's own is -0.62 eV in r²SCAN+rVV10. ", "r²SCAN+rVV10": -2.14, "HSE06-D3(BJ)": -1.98, "rev-vdW-DF2": -1.9, "RPBE": -1.66}, {"member": "amorphous Si₃N₄ with 4.3 NH₂ and 4.3 NH per nm²; site 2; (*N)₂(*NH)Si(NH₂); bond to *N (a back bond)", "note": "Its own record lists a doubt. It's to the lowest product found, which is at another bond or site than the path. The path's own is -1.22 eV in r²SCAN+rVV10.", "r²SCAN+rVV10": -2.28, "HSE06-D3(BJ)": -2.14, "rev-vdW-DF2": -1.92, "RPBE": -1.76}, {"member": "amorphous Si₃N₄ with 4.3 NH₂ and 4.3 NH per nm²; site 2; (*N)₂(*NH)Si(NH₂); bond to *NH (a back bond)", "note": "Other bonds changed too, so its value isn't this step's. The bond may stay as a dative one, so this is an addition across it."}, {"member": "amorphous Si₃N₄ with 4.3 NH₂ and 4.3 NH per nm²; site 3; (*N)₃Si(NH₂); bond to *N (a back bond)", "note": "Its own record lists a doubt. In its adsorbed complex a proton is shared or has passed to a base.", "r²SCAN+rVV10": -1.29, "HSE06-D3(BJ)": -1.12, "rev-vdW-DF2": -1.09, "RPBE": -0.64}, {"member": "α-cristobalite SiO₂(101) with 4.9 NH₂ per nm²; site 1; (*O)₃Si(NH₂); bond to *O (a back bond)", "note": "Its own record lists a doubt. It's to the lowest product found, which is at another bond or site than the path. The path's own is +0.40 eV in r²SCAN+rVV10.", "r²SCAN+rVV10": -0.58, "HSE06-D3(BJ)": -0.42, "rev-vdW-DF2": -0.47, "RPBE": -0.13}, {"member": "α-cristobalite SiO₂(101) with 4.9 single silanols per nm²; site 1; (*O)₃Si(NH₂); bond to *O (a back bond)", "note": "Its own record lists a doubt. In its adsorbed complex a proton is shared or has passed to a base. It's to the lowest product found, which is at another bond or site than the path. The path's own is +0.16 eV in r²SCAN+rVV10. ", "r²SCAN+rVV10": -0.57, "HSE06-D3(BJ)": -0.42, "rev-vdW-DF2": -0.46, "RPBE": -0.15}, {"member": "β-Si₃N₄(10-10) with 4.5 NH₂ and 4.5 NH per nm²; site 1; (*N)₃Si(NH₂); bond to *N (a back bond)", "note": "It's to the lowest product found. The first search's product gives -0.60 eV in r²SCAN+rVV10.", "r²SCAN+rVV10": -0.85, "HSE06-D3(BJ)": -0.63, "rev-vdW-DF2": -0.77, "RPBE": -0.45}], "agreement": {"margin": 0.03, "all methods but RPBE": {"on_each_member's_sign": {"agree": 10, "disagree": 0}, "on_each_pair's_order": {"agree": 38, "disagree": 1, "too_close_to_tell": 6}}, "all methods": {"on_each_member's_sign": {"agree": 10, "disagree": 0}, "on_each_pair's_order": {"agree": 34, "disagree": 4, "too_close_to_tell": 7}}, "HSE06-D3(BJ) against r²SCAN+rVV10": {"on_each_member's_sign": {"agree": 10, "disagree": 0}, "on_each_pair's_order": {"agree": 41, "disagree": 1, "too_close_to_tell": 3}, "mean_difference": 0.161, "mean_absolute_difference_as_percent_of_the_mean_size": 13.8, "mean_absolute_difference_in_changes_between_members_as_percent_of_their_mean_size": 8.7}, "rev-vdW-DF2 against r²SCAN+rVV10": {"on_each_member's_sign": {"agree": 10, "disagree": 0}, "on_each_pair's_order": {"agree": 41, "disagree": 0, "too_close_to_tell": 4}, "mean_difference": 0.178, "mean_absolute_difference_as_percent_of_the_mean_size": 15.2, "mean_absolute_difference_in_changes_between_members_as_percent_of_their_mean_size": 12.7}, "RPBE against r²SCAN+rVV10": {"on_each_member's_sign": {"agree": 10, "disagree": 0}, "on_each_pair's_order": {"agree": 38, "disagree": 3, "too_close_to_tell": 4}, "mean_difference": 0.552, "mean_absolute_difference_as_percent_of_the_mean_size": 47.2, "mean_absolute_difference_in_changes_between_members_as_percent_of_their_mean_size": 19.5}}}]}